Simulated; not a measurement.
{"formula": "AgVSe2", "space_group": "Pbcm", "property": "refractive index and optical absorption", "method": {"name": "r²SCAN by independent particles, moved to HSE06's gap, without excitons, local fields, phonons or spin–orbit coupling", "program": "dft", "known_error": "We have no test on magnets, and in our tests on 54 other crystals with direct gaps over 1.2 eV, it missed the refractive index measured below the gap by 3% on average."}, "notes": ["HSE06 can open a false gap in a magnetic chalcogenide, pnictide or intermetallic compound of V, Cr, Fe, Co or Ni that is really a metal, or make a real gap far too wide: in one of our tests three times the measured one.", "The onsets share the error of HSE06's gap. In our tests on 44 magnetic insulators of 3d metals, HSE06 missed the measured gap, mostly an edge of absorption, by 0.7 eV on average, and was usually too wide.", "The remaining notes are on the crystal's structure and ground state.", "r²SCAN can choose the wrong magnetic order, or give one to a crystal that really has none."], "caution": "Some of these results are doubtful; see the notes after them.", "structure": {"cell": {"a": 3.498, "b": 6.048, "c": 16.023}, "sites": [["Ag", "4c", 0.2405, 0.25, 0], ["V", "4d", 0.255, 0.5656, 0.25], ["Se", "8e", 0.247, 0.2334, 0.1554]], "relaxed_in": "r²SCAN", "starting_structure": "a calculated one from the Alexandria database"}, "values": {"refractive_index_at_long_wavelengths": 3.44, "electronic_permittivity": 11.8, "refractive_index_at_589_nm": 2.89, "refractive_index_at_589_nm_by_polarisation": {"along a": 2.65, "along b": 2.44, "along c": 3.59}, "birefringence_at_long_wavelengths": 0.216, "birefringence_at_589_nm": 1.159, "abbe_number": null, "onset_of_direct_absorption_at_1_per_μm_eV": 1.41, "onset_above_band_gap_eV": 0.15, "onset_of_direct_absorption_at_10_per_μm_eV": 1.55, "direct_absorption_at_589_nm_per_μm": 18, "efficiency_of_an_ideal_solar_cell_0.5_μm_thick_by_direct_absorption_percent": 28.7}, "ground_state": {"method": "r²SCAN", "program": "dft", "energy_above_hull_meV_per_atom": 85, "magnetic_order": "antiferromagnetic"}, "notes_on_the_results": {"notes": ["Every transition is moved up by 1.00 eV, which makes the least direct gap 1.39 eV, as in HSE06. The band gap in HSE06 is 1.26 eV, and without phonons nothing is absorbed between the two.", "The transition across r²SCAN's least direct gap is weak: its Kane energy 2|p|²/m is 0.03 eV, as a mean over polarisations (0.00 along a, 0.09 along b and 0.00 along c). The first transition at that point whose mean Kane energy is 1 eV or more lies 2.47 eV higher.", "The polarisations' onsets lie close together: their spread, from where one reaches 1 per μm to where all do, is 0.07 eV.", "Up to 8 eV, the mean ε₂, smoothed by 0.1 eV, has peaks of 13 at 1.8 eV, 7.3 at 2.6 eV, 7.9 at 3.2 eV and 18 at 4.3 eV.", "Light of 589 nm lies above the direct gap, so the index there is the real part of a complex one, which we haven't tested and which can change fast with the wavelength. The mean index rises by 0.0368 from 656 to 486 nm, for an Abbe number of 51.7, which doesn't count, since the crystal absorbs at or near those wavelengths.", "Sunlight (AM1.5G) offers 37.3 mA/cm² above the band gap of 1.26 eV, of which a film 500 nm thick on a mirror, with no reflection at its front, absorbs 32.6 by direct transitions. With only the radiative loss of a perfect absorber with that gap, a film's efficiency would be 28.7%. That is as uncertain as the absorption near the edge.", "The shift exceeds the gap that it corrects, so the strength of the absorption near the edge is uncertain. Where that absorption is strong, the index is uncertain too, even at long wavelengths. In a magnet one shift for all transitions is crude, and those within an ion's own shell, which colour many such crystals, are missing.", "The remaining notes are on the crystal's structure and ground state.", "The crystal's relaxation began in space group P6_3/mmc with 8 atoms in the primitive cell, and didn't keep that symmetry.", "Another structure of this formula, one built by analogy with a form of AgCrSe₂, in space group Cm, lies 26 meV per atom below the crystal.", "A non-collinear magnetic order, of which none was calculated, is likely to be lower.", "Without a U, the gap in r²SCAN of a compound with moments on an open d shell can be several times too narrow."]}, "run_times": {"this_property": ["HSE06 single point with band energies (32 atoms, 12 k-points, bands at 11 k-points, spin-polarised): 2.9 min on 32 vCPUs (AMD EPYC).", "r²SCAN single point with independent-particle optics (32 atoms, 108 k-points, 424 bands, k·p interpolation between the k-points, spin-polarised): 5.1 min on 16 vCPUs (AMD EPYC).", "r²SCAN single point with independent-particle optics (32 atoms, 108 k-points, 1 k-point for the optics, 79 empty bands, spin-polarised): 3.1 min on 16 vCPUs (AMD EPYC).", "Together these used 3.7 vCPU-hours."]}}